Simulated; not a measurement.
{"formula": "UP2S7", "space_group": "Fddd", "property": "lattice thermal conductivity", "of": {"temperature_K": 300}, "method": {"name": "the phonons' Boltzmann equation with three-phonon, four-phonon and isotope scattering but none by spins, and wave-like tunnelling between branches, on forces from r²SCAN+rVV10", "program": "The DFT code, phono3py 4.13 and FourPhonon 1.3, with our own scripts for the force constants", "known_error": "In our test of r²SCAN near 300 K on 44 crystals that are bonded in three dimensions, it lay typically 13% above single crystals' measured values and 50% above polycrystals', and one in ten was off by a factor of 2. None of those was a metal or a magnet, or held hydrogen."}, "notes": ["The conductivity is a mean over directions, for the perfect lattice as it is at 0 K, whether or not that survives to this temperature.", "The force constants were fitted to the forces in 36 randomly displaced supercells, with Born charges found by perturbation theory with PBEsol+U, on the crystal as relaxed in that, with a U of 4 eV on uranium.", "The forces are those of the ferromagnetic state that was calculated, at 0 K. Heat that the spins carry is left out, and so is their scattering of phonons. That scattering would lower the lattice's part, above all where the spins are disordered. In our test at 300 K, MnF₂, MnO and MnTe, and NiO and Fe₂O₃ with a U, came out at 0.7 to 1.4 times their measured conductivities, but Cr₂O₃ at 3.4 times.", "The strongest bonds set the cubic forces' share, which says little of a loosely held atom.", "The carriers' medians are weighted by the heat that each mode carries, and that of the free path needn't be the product of the other two. These medians follow whichever modes still carry the heat, so more scattering can raise them.", "The carriers' speed along a direction is only its part that way, and the figures that name no direction are of the mean.", "Branches are counted from the lowest at each wavevector.", "The phonons' mesh has 180 wavevectors, and a listed mode's share of the heat is that of all its equivalent wavevectors together. The modes nearest Γ also stand for the longer waves that the mesh misses, so their shares, and those of the lowest frequencies, depend on the mesh.", "Tunnelling between branches is in the conductivity, and is left out of the shares of the heat and of the medians.", "An element's sites are numbered in the order in which the structure lists them.", "The heat capacity and the diffusivity too are the vibrations' alone.", "Wavevectors q are in the reciprocal axes of the conventional cell.", "The vibrations are calculated without spin–orbit coupling, which can shift them with such heavy atoms.", "The remaining notes are on the crystal's structure and ground state.", "A partly filled 5f shell has several states in r²SCAN, and a calculation can end in one that is up to 0.1 eV per atom above the lowest, with another gap and another ranking of the magnetic orders.", "The ground state's moments on uranium are the spins alone, without the orbital moments that spin–orbit coupling brings. The real moments on uranium, and their order, may be quite different, or they may vanish.", "r²SCAN puts the filled 5f levels of uranium too high and the empty ones too low, so the real gap may be much wider than r²SCAN's.", "With spin–orbit coupling a gap in r²SCAN+rVV10 is usually too narrow, so it needn't be nearer the real one than the gap without.", "r²SCAN+rVV10 can choose the wrong magnetic order, or give one to a crystal that really has none."], "caution": "Some of these results are doubtful; see the notes after them.", "structure": {"origin_choice": 2, "cell": {"a": 8.973, "b": 15.101, "c": 30.355}, "sites": [["U", "16g", 0.125, 0.125, 0.0137], ["P", "32h", 0.1166, 0.3188, 0.0692], ["S", "16f", 0.125, 0.4027, 0.125], ["S", "32h", 0.0352, 0.2773, 0.4232], ["S", "32h", 0.0662, 0.0063, 0.9431], ["S", "32h", 0.0879, 0.3427, 0.73]], "relaxed_in": "r²SCAN+rVV10", "starting_structure": "a measured one from the Crystallography Open Database"}, "values": {"conductivity_W_per_m_K": 1.5, "conductivity_by_axis_W_per_m_K": {"a": 0.87, "b": 1.4, "c": 2.1}, "isotopically_pure_conductivity_W_per_m_K": 1.5, "conductivity_in_100_nm_grains_W_per_m_K": 0.87, "conductivity_by_axis_within_one_100_nm_grain_W_per_m_K": {"a": 0.6, "b": 0.89, "c": 1.1}, "frequency_below_which_heat_is_carried_in_100_nm_grains_cm-1": {"50%": 31, "90%": 79}, "percent_of_heat_by_the_lowest_three_branches_in_100_nm_grains": 56, "lattice_thermal_diffusivity_mm2_per_s": 1.1, "isochoric_heat_capacity_MJ_per_m3_K": 1.37, "heat_carriers": {"median_free_path_nm": 61, "median_speed_km_per_s": 1.9, "median_lifetime_ps": 29, "percent_of_heat_capacity_that_carries_half_the_heat": 0.34}, "heat_carriers_along_the_best_direction": {"median_speed_km_per_s": 2.1, "median_lifetime_ps": 34, "percent_of_heat_capacity_that_carries_half_the_heat": 0.13}, "heat_carriers_along_the_worst_direction": {"median_speed_km_per_s": 1.1, "median_lifetime_ps": 22, "percent_of_heat_capacity_that_carries_half_the_heat": 0.27}, "frequency_below_which_heat_is_carried_cm-1": {"50%": 24, "90%": 56}, "percent_of_heat_by_frequency_cm-1": {"0 to 10": 6, "10 to 20": 34, "20 to 30": 21, "30 to 40": 20, "40 to 50": 7, "50 to 60": 4, "60 to 70": 2, "70 to 80": 1, "80 to 90": 0, "90 to 100": 0, "over 100": 5}, "percent_of_heat_by_branch": {"1": 17, "2": 24, "3": 28, "4": 4, "5": 12, "6": 3, "7 to 120": 12}, "modes_that_carry_the_most_heat": [{"branch": 3, "at": "q = (0, 0, 1/3)", "equivalent_wavevectors": 2, "frequency_cm-1": 16, "speed_km_per_s": 4.4, "lifetime_ps": 180, "percent_of_heat": 9.1}, {"branch": 3, "at": "q = (1/5, 0, 1/3)", "equivalent_wavevectors": 4, "frequency_cm-1": 23, "speed_km_per_s": 3.2, "lifetime_ps": 41, "percent_of_heat": 5.1}, {"branch": 2, "at": "q = (0, 1/3, 1/3)", "equivalent_wavevectors": 4, "frequency_cm-1": 16, "speed_km_per_s": 2.0, "lifetime_ps": 76, "percent_of_heat": 3.5}, {"branch": 3, "at": "q = (0, 1/3, 1/3)", "equivalent_wavevectors": 4, "frequency_cm-1": 25, "speed_km_per_s": 3.0, "lifetime_ps": 28, "percent_of_heat": 3.0}, {"branch": 2, "at": "q = (0, 0, 1/3)", "equivalent_wavevectors": 2, "frequency_cm-1": 7, "speed_km_per_s": 1.9, "lifetime_ps": 300, "percent_of_heat": 2.9}, {"branch": 1, "at": "q = (0, 0, 1/3)", "equivalent_wavevectors": 2, "frequency_cm-1": 7, "speed_km_per_s": 1.9, "lifetime_ps": 280, "percent_of_heat": 2.6}, {"branch": 5, "at": "q = (1/5, 0, 2/3)", "equivalent_wavevectors": 4, "frequency_cm-1": 35, "speed_km_per_s": 3.2, "lifetime_ps": 30, "percent_of_heat": 2.6}, {"branch": 3, "at": "q = (0, 1/3, 0)", "equivalent_wavevectors": 2, "frequency_cm-1": 20, "speed_km_per_s": 2.6, "lifetime_ps": 48, "percent_of_heat": 2.2}], "heat_capacity_weighted_anharmonic_linewidth_percent_of_frequency": 1.5, "cubic_forces_at_classical_thermal_displacements_percent_of_harmonic": 16, "four_phonon_percent_of_heat_carrying_phonons_scattering": 8, "tunnelling_percent_of_conductivity": 9}, "ground_state": {"method": "r²SCAN+rVV10", "program": "dft", "energy_above_hull_meV_per_atom": 0, "magnetic_order": "ferromagnetic", "kind_of_order_is_decided_in_this_method": false}, "notes_on_the_results": {"notes": ["The conductivity would be 8% higher without four-phonon scattering, and 8% higher in the relaxation-time approximation.", "Our own correction for the longest sound waves, which phono3py's mesh samples poorly, gives 9% of the conductivity.", "The grains' walls are taken to scatter every phonon. The conductivity in grains includes 0.14 W/(m K) of tunnelling, which was calculated again with the walls' scattering added to the modes' widths. The values by axis within one grain include tunnelling.", "Tunnelling isn't calculated again for the mean values without four-phonon scattering and with one isotope of each element, but is held at 0.14 W/(m K).", "By the fitted force constants, the lowest optical mode at Γ is 32 cm⁻¹, moving the atoms mostly along a, with 62% of its kinetic energy on U and 31% on S (13% on S4); and the lowest mode of the waves that double the cell, at the zone-boundary point q = (0, 0, 1), is 18 cm⁻¹, with 45% of its kinetic energy on U, 44% on S (16% on S4 and 11% on S3) and 11% on P. Under 40 cm⁻¹ the fit can be off by tens of cm⁻¹, and can hide a weak instability. A mode can be low because its atoms are heavy, so these shares needn't show which atom is held most loosely.", "The fitted force constants give no imaginary phonon.", "Its stability wasn't tested further by a spectrum from frozen waves.", "The remaining notes are on the crystal's structure and ground state.", "The magnetic order is undecided, since the lowest states are too close to rank with confidence.", "The gap depends on the order: in r²SCAN+rVV10 and on the same k-points, another state, with opposed spins and no net moment, has a gap that is 0.07 eV wider.", "The ground state's band edges weren't searched for again with spin–orbit coupling, so its gap with that may be too wide."]}, "run_times": {"this_property": ["Drawing of randomly displaced supercells: 3 s on 4 vCPUs (AMD EPYC).", "r²SCAN+rVV10 single point, 40 runs (spin-polarised): from 93 s (120 atoms, 2 k-points) to 12 min (200 atoms, 4 k-points) on 16 vCPUs (AMD EPYC), summing to 3.0 h.", "PBEsol+U single point, 3 runs (40 atoms, spin-polarised): from 28 s (15 k-points) to 1.9 min (48 k-points) on 16 vCPUs (AMD EPYC), summing to 3.4 min.", "PBEsol+U search for the lowest filling of the orbitals (40 atoms, 3 k-points, spin-polarised, light settings): 6.5 min on 4 vCPUs (AMD EPYC).", "PBEsol+U relaxation (40 atoms, 15 k-points, spin-polarised, 10 steps): 6.1 min on 16 vCPUs (AMD EPYC).", "PBEsol+U single point with band energies, 3 runs (40 atoms, 48 k-points, spin-polarised): from 72 s (bands at 10 k-points) to 1.8 min (bands at 24 k-points) on 16 vCPUs (AMD EPYC), summing to 4.5 min.", "PBEsol+U DFPT permittivity and Born charges with their ground state (40 atoms, 15 k-points, 192-point k-mesh for the field's response in a reduced basis, spin-polarised): 11 min on 32 vCPUs (AMD EPYC).", "phono3py and FourPhonon, phonon Boltzmann transport with three-phonon scattering and randomly sampled four-phonon processes, after a fit of force constants to given forces (40 atoms, 180 three-phonon q-points): 15 min on 16 vCPUs (AMD EPYC).", "Together these used 63 vCPU-hours."]}}